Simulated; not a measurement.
{"formula": "Rb3Y2BiSe6", "space_group": "C2/m", "property": "refractive index and optical absorption", "method": {"name": "r²SCAN with spin–orbit coupling, by independent particles, with the shift that would give HSE06's gap without the coupling, and without excitons, local fields or phonons", "program": "dft", "known_error": "In our tests it missed 15 measured gaps of compounds of Tl, Pb or Bi by 0.4 eV on average, mostly too low, and eight refractive indices were 4% too high."}, "notes": ["Each transition is smeared by 0.1 eV, which limits how well an onset is placed.", "The remaining notes are on the crystal's structure and ground state.", "Without spin–orbit coupling, the gap in r²SCAN+rVV10 of a compound of Pb, Bi or Po can be far wider than the real one, as it is in PbTe and Bi₂Te₃.", "With spin–orbit coupling a gap in r²SCAN+rVV10 is usually too narrow, so it needn't be nearer the real one than the gap without."], "structure": {"cell": {"a": 7.34, "b": 12.709, "c": 8.258, "beta": 107.22}, "sites": [["Rb", "2a", 0, 0, 0], ["Rb", "4g", 0, 0.3359, 0], ["Y", "4h", 0, 0.1669, 0.5], ["Bi", "2d", 0, 0.5, 0.5], ["Se", "4i", 0.2259, 0, 0.6991], ["Se", "8j", 0.2369, 0.3298, 0.7001]], "relaxed_in": "r²SCAN+rVV10", "starting_structure": "a calculated one from the Alexandria database"}, "values": {"refractive_index_at_long_wavelengths": 2.47, "electronic_permittivity": 6.12, "refractive_index_at_589_nm": 2.74, "refractive_index_at_589_nm_by_polarisation": {"perpendicular to the ab plane": 2.55, "along b": 2.83, "along a": 2.83}, "birefringence_at_long_wavelengths": 0.179, "birefringence_at_589_nm": 0.279, "abbe_number": 5.0, "onset_of_direct_absorption_at_1_per_μm_eV": 2.77, "onset_above_band_gap_eV": 0.03, "onset_of_direct_absorption_at_10_per_μm_eV": 2.78, "direct_absorption_at_589_nm_per_μm": 0, "efficiency_of_an_ideal_solar_cell_0.5_μm_thick_by_direct_absorption_percent": 7.5}, "ground_state": {"method": "r²SCAN+rVV10", "program": "dft", "energy_above_hull_meV_per_atom": 0, "magnetic_order": "none"}, "notes_on_the_results": {"notes": ["Every transition is moved up by 0.43 eV, which without the coupling would make the least direct gap 3.56 eV, as in HSE06. The coupling narrows r²SCAN's least direct gap by 0.79 eV, to 2.34 eV, which the shift makes 2.77 eV. It narrows r²SCAN's band gap by 0.49 eV, and the same change turns the 3.23 eV in HSE06 into 2.74 eV.", "Up to 10 eV, the mean ε₂, smoothed by 0.1 eV, has peaks of 6.4 at 3.6 eV, 9.3 at 4.9 eV, 6.1 at 6.4 eV and 5.4 at 7.5 eV.", "Sunlight (AM1.5G) offers 3.7 mA/cm² above the band gap of 2.74 eV, of which a film 500 nm thick on a mirror, with no reflection at its front, absorbs 3.4. With only the radiative loss of a perfect absorber with that gap, a film's efficiency would be 7.5%.", "Without the coupling, by the same functional and shift, absorption would reach 1 per μm at 3.56 eV, which is 0.33 eV above its band gap of 3.23 eV; the index at 589 nm would be 2.62; the Abbe number would be 9.7; a film's efficiency would be 0.9%."]}, "run_times": {"this_property": ["r²SCAN single point, 2 runs (12 atoms): 14 s (3×3×3 k-mesh) and 47 s (5×5×5 k-mesh) on 4 vCPUs (Intel Xeon).", "r²SCAN single point with band energies, 2 runs (12 atoms, 3×3×3 k-mesh): 12 s (bands at 78 k-points) and 19 s (bands at 91 k-points) on 16 vCPUs (Intel Xeon).", "r²SCAN single point with band energies (12 atoms, 3×3×3 k-mesh, bands at 17 k-points): 25 s on 4 vCPUs (Intel Xeon).", "HSE06 single point with band energies (12 atoms, 3×3×3 k-mesh, bands at 8 k-points): 45 s on 16 vCPUs (Intel Xeon).", "r²SCAN+SOC single point with band energies (12 atoms, 3×3×3 k-mesh, with a search for the band edges over many further k-points): 14 s on 16 vCPUs (Intel Xeon).", "r²SCAN+SOC single point with independent-particle optics (12 atoms, 100 k-points, 800-point k-mesh for the optics, 310 bands): 16 min on 16 vCPUs (Intel Xeon).", "r²SCAN single point with independent-particle optics (12 atoms, 100 k-points, 800-point k-mesh for the optics, 155 bands): 81 s on 16 vCPUs (Intel Xeon).", "r²SCAN single point with independent-particle optics (12 atoms, 48 k-points, 155 bands, k·p interpolation between the k-points): 3.1 min on 4 vCPUs (Intel Xeon).", "Together these used 5.4 vCPU-hours."]}}